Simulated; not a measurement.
{"formula": "Hf2FeCu", "space_group": "Fm-3m", "property": "relaxed structure and formation energy", "method": {"name": "r²SCAN", "program": "our DFT code", "known_error": "On magnetic metals in our tests, it missed measured formation enthalpies by 0.08 eV per atom and volumes by 2% on average. Its competing phases and elements may have used any of our builds. Put on one zero, their energies agreed within 0.13 meV per atom in nine of ten, but about one magnetic run in fifty ended in another state."}, "notes": ["A learned potential took the relaxation's first steps, and DFT finished it. No distortion of lower symmetry was looked for, except any that an order of spins or orbitals brings, so the crystal may be unstable against one.", "The values with spin–orbit coupling rest on a further run, with no atom moved and the spins started along c. All the others leave it out. In our tests on six compounds, our DFT code and VASP differed by 0.01 eV per atom on average in the coupling's effect on the formation energy.", "The hull is built from a list of measured and predicted phases of these elements, in the same method. Most of those were relaxed by a learned potential and then loosely by DFT, which in a few left the potential's cell as it was.", "In our tests the cohesive energies of 22 transition metals missed by 0.4 eV per atom on average, and a compound carries its elements' errors in proportion.", "The states at the Fermi level are averaged over about 0.1 eV.", "The formation energy is relative to hcp Hf, ferromagnetic bcc Fe and fcc Cu.", "Our list of phases has no other structure of this formula, so none was compared.", "r²SCAN puts the magnetic metals Cr, Fe and Co too low in energy beside many of their compounds, so one that has been made can seem unstable, most of all where that element is among its competing phases. In our tests, the formation energies of CoSb, Co₂P, Zr₂Co, HfCo₂, FeGe, FeSi and Cr₃Si lay about 0.1 to 0.2 eV per atom above measured ones, but those of Pt's alloys with Cr or Fe (CrPt₃, FePt, FePt₃ and Fe₃Pt) lay about as far below.", "r²SCAN can give a metal moments that are too large, or that the real one lacks, and can choose the wrong order."], "structure": {"cell": {"a": 6.382}, "sites": [["Hf", "8c", 0.25, 0.25, 0.25], ["Fe", "4a", 0, 0, 0], ["Cu", "4b", 0.5, 0.5, 0.5]], "relaxed_in": "r²SCAN", "before_relaxation": {"source": "a calculated one from the Alexandria database", "space_group": "Fm-3m", "cell": {"a": 6.382}, "sites": [["Hf", "8c", 0.25, 0.25, 0.25], ["Fe", "4a", 0, 0, 0], ["Cu", "4b", 0.5, 0.5, 0.5]]}}, "values": {"formation_energy_eV_per_atom": -0.118, "energy_above_hull_meV_per_atom": 80, "cohesive_energy_eV_per_atom": 5.44, "band_gap_eV": 0.0, "states_at_fermi_level_per_eV_per_atom": 0.66, "unenhanced_sommerfeld_coefficient_mJ_per_K2_per_mol_of_atoms": 1.56, "density_g_per_cm3": 12.17, "volume_Å3_per_atom": 16.25, "magnetic_order": "ferrimagnetic", "kind_of_order_is_decided_in_this_method": true, "net_moment_μB_per_formula_unit": 0.34, "formation_energy_with_spin_orbit_eV_per_atom": -0.128, "band_gap_with_spin_orbit_eV": 0.0, "states_at_fermi_level_with_spin_orbit_per_eV_per_atom": 0.6, "dimensions_of_bonding": 3, "is_polar": false, "nearest_neighbours_Å": {"Hf–Cu": 2.76, "Hf–Fe": 2.76}, "neighbours": {"Hf": "4 Fe at 2.76 Å, 4 Cu at 2.76 Å and 6 Hf at 3.19 Å", "Fe": "8 Hf at 2.76 Å and 6 Cu at 3.19 Å", "Cu": "8 Hf at 2.76 Å and 6 Fe at 3.19 Å"}, "lowest_mixture_of_other_formulas": [{"formula": "Hf2Cu", "space_group": "I4/mmm", "share_of_atoms": 0.462, "formation_energy_eV_per_atom": -0.153, "structure_is_from": "the Materials Project"}, {"formula": "HfFe2", "space_group": "Fd-3m", "share_of_atoms": 0.375, "formation_energy_eV_per_atom": -0.256, "structure_is_from": "the Materials Project"}, {"formula": "Hf7Cu10", "space_group": "Cmce", "share_of_atoms": 0.164, "formation_energy_eV_per_atom": -0.19, "structure_is_from": "the Materials Project"}], "energy_above_that_mixture_meV_per_atom": 80}, "notes_on_the_results": {"notes": ["The relaxed crystal is itself among the listed phases, one built by analogy."]}, "run_times": {"relaxation_and_ground_state": ["The learned potential PET-OMat, first guess at the structure, which DFT may not use (4 atoms): 9 s on 4 vCPUs (Intel Xeon).", "Our DFT code, r²SCAN single point, 9 runs: from 6 s (4 atoms, 5×5×5 k-mesh, spin-polarised) to 77 s (8 atoms, 640 k-points, spin-polarised) on 4 vCPUs, summing to 3.3 min.", "Our DFT code, r²SCAN single point, 2 runs (16 atoms, 216 k-points, spin-polarised, light settings): 15 to 25 s each on 16 vCPUs.", "Our DFT code, r²SCAN relaxation (4 atoms, 9×9×9 k-mesh, spin-polarised, 5 steps): 14 s on 4 vCPUs (AMD EPYC).", "Our DFT code, r²SCAN relaxation, 3 runs (spin-polarised): from 13 s (4 atoms, 15×15×15 k-mesh, 5 steps) to 22 s (8 atoms, 640 k-points, 4 steps) on 16 vCPUs (AMD EPYC), summing to 48 s.", "Our DFT code, r²SCAN single point, 2 runs (4 atoms, spin-polarised, light settings): 15 s (9×9×9 k-mesh) and 18 s (864 k-points) on 4 vCPUs (Intel Xeon).", "Our DFT code, r²SCAN single point with band energies (4 atoms, 15×15×15 k-mesh, bands at 132 k-points, spin-polarised): 30 s on 4 vCPUs (AMD EPYC).", "Our DFT code, r²SCAN single point with density of states (4 atoms, 13×13×13 k-mesh, spin-polarised): 22 s on 4 vCPUs (AMD EPYC).", "Our DFT code, r²SCAN+SOC single point with density of states (4 atoms, 13×13×13 k-mesh): 77 s on 16 vCPUs (Intel Xeon).", "Together these used 64 vCPU-minutes."]}}